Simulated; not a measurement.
{"formula": "TiNbPdAl", "space_group": "P4mm", "property": "magnetic moments under pressure", "method": {"name": "r²SCAN, from cells of slightly less and more volume with the shape and atoms relaxed, at 0 K", "program": "dft", "known_error": "In our tests of r²SCAN on three strongly magnetic metals, the net moment's fall with pressure was within 12% of the measured one in two of them, but three times too small in YFe₂, and in 29 crystals whose d ln m/d ln V was 1 or more, another meta-GGA found no magnetic order in half, and typically differed by a factor of two in the rest."}, "caution": "Some of these results are doubtful; see the notes after them.", "structure": {"cell": {"a": 2.865, "c": 7.817}, "sites": [["Ti", "1a", 0, 0, 0], ["Nb", "1b", 0.5, 0.5, 0.2849], ["Pd", "1b", 0.5, 0.5, 0.7503], ["Al", "1a", 0, 0, 0.5417]], "relaxed_in": "r²SCAN", "starting_structure": "a calculated one from the Alexandria database"}, "values": {"log_moment_slope_with_log_volume": 3.35, "hydrostatic_bulk_modulus_GPa": 158}, "ground_state": {"method": "r²SCAN", "program": "dft", "energy_above_hull_meV_per_atom": 60, "magnetic_order": "antiferromagnetic", "kind_of_order_is_decided_in_this_method": false}, "notes_on_the_results": {"notes": ["With 2% less and more volume (steps of 0.02 in ln V), and the shape and atoms relaxed, in the same magnetic order, the pressure changes by +3.30 and −3.03 GPa, which is a bulk modulus of 158 GPa. Each 1% of volume changes a by 0.35% and c by 0.31%.", "The integral of the spin density's size, which is 0.13 μB per atom, changes by −6.60% when squeezed and by +6.82% when stretched, so d ln m/d ln V is 3.35.", "Its elastic constants didn't settle whether the structure is mechanically stable, and these results are for it with its symmetry kept.", "The remaining notes are on the crystal's structure and ground state.", "The magnetic order is undecided, since the lowest states are too close to rank with confidence. DFT often gives a metal weak moments that the real one lacks, so this one's may not be real.", "In its magnetic order, a distortion strains the crystal by up to 0.6%, which is averaged out in the structure that is given."]}, "run_times": {"this_property": ["r²SCAN relaxation in a fixed cell, 8 runs (8 atoms, 700 k-points, spin-polarised): from 27 s (2 steps) to 86 s (3 steps) on 16 vCPUs (Intel Xeon), summing to 5.6 min."]}}